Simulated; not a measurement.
{"formula": "TiCo4Si2", "space_group": "P4_2/mnm", "property": "plasma frequency and Fermi velocity", "method": {"name": "r²SCAN", "program": "The DFT code and BoltzTraP2 26.3.1", "known_error": "In our tests on 28 metals, its plasma frequencies missed the measured ones by 13% in the median and were mostly too high, most of all in the magnets Fe and FeSn, at 1.7 and 2.6 times the measured."}, "notes": ["BoltzTraP2 interpolated the bands from 309 irreducible k-points. The sums over the Fermi surface are at 300 K, without spin–orbit coupling. The plasma frequency is Drude's, unscreened. All electrons are taken to have one mean free path λ, which isn't calculated. Correlations that make electrons heavier are left out.", "These are the figures of the magnetic order that is given, and can change much with that order.", "The remaining notes are on the crystal's structure and ground state.", "r²SCAN puts the magnetic metals Cr, Fe and Co too low in energy beside many of their compounds, so one that has been made can seem unstable, most of all where that element is among its competing phases.", "r²SCAN can give a metal moments that are too large, or that the real one lacks, and can choose the wrong order."], "values": {"plasma_frequency_eV": 3.0, "rms_fermi_velocity_1e5_m_per_s": 2.44, "resistivity_times_mean_free_path_1e-16_ohm_m2": 15.5, "lowest_plasma_frequency_eV": 2.98, "highest_plasma_frequency_eV": 3.02, "resistivity_times_mean_free_path_along_best_axis_1e-16_ohm_m2": 15.2, "resistivity_times_mean_free_path_along_worst_axis_1e-16_ohm_m2": 15.7, "spin_polarisation_of_current_percent": 52}, "structure": {"cell": {"a": 6.702, "c": 3.759}, "sites": [["Ti", "2a", 0, 0, 0], ["Co", "8i", 0.1506, 0.5968, 0], ["Si", "4f", 0.2872, 0.2872, 0]], "relaxed_in": "r²SCAN", "starting_structure": "a guess, made by putting other elements into a structure that a learned potential had relaxed, and scaling its cell"}, "ground_state": {"method": "r²SCAN", "program": "dft", "energy_above_hull_meV_per_atom": 145, "magnetic_order": "ferromagnetic"}, "notes_on_the_results": {"notes": ["The plasma frequency is 3.02 eV in the ab plane and 2.98 along c, with a root mean square of 3.00.", "The resistivity times λ is 15.7 × 10⁻¹⁶ Ω m² in the ab plane and 15.2 along c, with a harmonic mean of 15.5.", "The mean plasma frequency is 2.61 eV for the majority spin and 1.48 eV for the minority spin, which add in squares. In these sums the two spins have 0.30 and 0.40 states per eV and atom, with root-mean-square velocities of 3.22 and 1.60 × 10⁵ m/s. With one relaxation time, the current's spin polarisation is 52%, in favour of the majority spin."]}, "run_times": {"this_property": ["r²SCAN single point with band energies, 5 runs (14 atoms, 504 k-points, spin-polarised): from 16 s (bands at 54 k-points) to 56 s (bands at 309 k-points) on 16 vCPUs, summing to 2.7 min.", "BoltzTraP2, band interpolation and Boltzmann transport, 3 runs (14 atoms): from 5 s (20 bands, 54 irreducible k-points) to 6 s (20 bands, 309 irreducible k-points) on 4 vCPUs (AMD EPYC), summing to 16 s.", "Together these used 44 vCPU-minutes."]}}